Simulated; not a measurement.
{"reaction": "As(OtBu)3 → As(OH)(OtBu)2 + Me2C=CH2", "what": "Loss of an alkene from OtBu in tris(tert-butoxy)arsine, in the gas", "ligands": {"OtBu": "tert-butoxo", "OH": "hydroxo"}, "about": "Each species is calculated as one uncharged molecule in vacuum, in its lowest form found, whatever its form in a real solid, liquid or vapour. Molecules are chosen to fill series, and some have never been made.", "series": ["Loss of an alkene from OtBu in M(OtBu)3, in the gas", "Loss of an alkene from X in AsX3, in the gas"], "method": {"program": "The DFT code, in Gaussian basis sets, with all electrons and scalar relativity (X2C).", "structures": "Shapes, conformers and spins were searched with the learned potential OrbMol-v2. The lowest few of each spin were then relaxed in PBE0-D3(BJ), which also gave the harmonic vibrations. That used x2c-TZVPPall on C and H, and the energies' basis on other atoms.", "energies": "Single points on those structures, each with a search for lower electronic states, in x2c-TZVPPall (quadruple zeta from K on) with added diffuse functions, and with no counterpoise correction. Open shells are unrestricted, and so is a singlet where that lowers it. Each species has the spin that is lowest in ωB97M-V, which is the main method. ωB97M(2) is a double hybrid.", "CCSD(T)": "On restricted Hartree–Fock orbitals, in x2c-TZVPPall, plus MP2's change on going to x2c-QZVPPall with added diffuse functions. Hf to Hg instead have cc-pwCVTZ-PP and cc-pwCVQZ-PP, with core potentials. The valence is correlated, with any shells just under it, and the rest is frozen. It isn't extrapolated to a complete basis.", "thermal_terms": "An ideal gas at 1 bar, of rigid rotors with PBE0-D3(BJ)'s unscaled harmonic vibrations. The entropy of modes under about 100 cm⁻¹ is damped by Grimme's formula. Only one conformer counts, so entropies and free energies of floppy molecules are rough. All the methods share these terms, and the spin–orbit shift.", "charges_and_bond_orders": "Intrinsic charges and spin populations come from the DFT code's own form of intrinsic atomic orbitals, and bond orders are Wiberg–Mayer indices in similar orbitals.", "spin_orbit_coupling": "Only degenerate radicals' first-order lowering is counted, from their PBE0 orbitals, or for a free atom from the DFT code's built-in PBE atom."}, "check_against_measurements": "This kind of step is unchecked, as the check had no such case. On 16 measured enthalpies of reductive elimination (of H2, CH4, SiH4 or a halogen, mostly from groups 13 and 14), ωB97M-V is off by a mean of 11 kJ/mol (3.7%), and passes the marks that were set beforehand.", "check_of_the_search": "Of 139 random reactions that were searched again, with 2.5 times the effort and other random starts, 0 of 263 species and 2 of 32 saddles came out over 4 kJ/mol lower. The largest fall in a barrier was 41 kJ/mol (13%). The reaction enthalpies moved by a mean of 0.1 kJ/mol (0.04%). That leaves out 1 whose repeat hadn't ended.", "products_less_reactants": {"enthalpy_at_298_K_kJ_per_mol": {"ωB97M-V": 58.0, "PBE0-D3(BJ)": 59.4, "r²SCAN-D4": 56.6, "ωB97M(2)": 60.0, "CCSD(T)": 57.1}, "agreement": "The 5 values agree on its sign. They span 3 kJ/mol, or 6% of ωB97M-V's.", "its_parts_kJ_per_mol": {"ωB97M-V electronic energy": 67.3, "spin–orbit shift": 0.0, "PBE0-D3(BJ) zero-point energy": -11.5, "heating to 298 K": 2.3}, "PBE0-D3(BJ)_entropy_at_298_K_J_per_mol_K": 198, "ωB97M-V_Gibbs_energy_at_1_bar_kJ_per_mol": {"298 K": -1, "500 K": -43, "700 K": -85}, "D3(BJ)_dispersion's_part_of_PBE0's_value_kJ_per_mol": 23.2}, "barrier": {"path": "One step, in the reactant's spin, in which a hydrogen moves from the alkyl group's second carbon to the ligand's donor atom, whose bond to that group breaks. No other mechanism was searched, and one may be faster.", "search": "It's the lowest found in 48 tries with the learned potential OrbMol-v2, refined in PBE0-D3(BJ). Only the potential's own saddle, which lies close by, was followed downhill to both sides.", "check_against_measurements": "This kind of step is unchecked, as the check had no such case. A check on 9 measured activation energies (of β-hydride elimination from alkyls of B, Al and Ga, and of the decay of SiH4, Si2H6 and GeH4) missed its marks, as only 5 gave a saddle in PBE0. With ωB97M-V added for such saddles, 9 of the same cases give one, and ωB97M-V is off by a mean of 10 kJ/mol (6.3%), and most on Si2H6, whose saddle lies under its products. Its changes between like molecules are 83% off, and too few are clear for a verdict.", "from_the_separate_reactants_to_the_saddle_without_tunnelling": {"enthalpy_at_298_K_kJ_per_mol": {"ωB97M-V": 218.7, "PBE0-D3(BJ)": 209.4, "r²SCAN-D4": 192.9, "ωB97M(2)": 219.8, "CCSD(T)": 225.4}, "agreement": "The 5 values agree on its sign. They span 32 kJ/mol, or 15% of ωB97M-V's.", "its_parts_kJ_per_mol": {"ωB97M-V electronic energy": 237.7, "spin–orbit shift": 0.0, "PBE0-D3(BJ) zero-point energy": -20.9, "heating to 298 K": 1.8}, "PBE0-D3(BJ)_entropy_at_298_K_J_per_mol_K": 18, "ωB97M-V_Gibbs_energy_at_1_bar_kJ_per_mol": {"298 K": 213, "500 K": 210, "700 K": 207}, "D3(BJ)_dispersion's_part_of_PBE0's_value_kJ_per_mol": 0.4}, "saddle_in_PBE0-D3(BJ)": {"imaginary_wavenumber_cm⁻¹": 1303, "breaking": [{"bond": "C–H", "length_Å": 1.241, "order": 0.52}, {"bond": "O–C", "length_Å": 2.239, "order": 0.21}], "forming": [{"bond": "O–H", "length_Å": 1.44, "order": 0.24}], "moving_hydrogen's_intrinsic_charge_e": 0.33, "centre's_intrinsic_charge_e": 1.17, "atoms_Å": "As 0.000 0.000 0.000; C -0.091 -1.879 -3.650; C 0.522 -1.585 -2.289; C 0.678 -2.882 -1.502; C 1.876 -0.905 -2.467; O -0.397 -0.714 -1.642; H 0.540 -2.561 -4.225; H -0.210 -0.955 -4.218; H -1.075 -2.335 -3.527; H 1.104 -2.690 -0.515; H -0.294 -3.360 -1.371; H 1.337 -3.579 -2.024; H 2.559 -1.539 -3.036; H 2.341 -0.695 -1.500; H 1.755 0.041 -2.997; C -1.183 3.929 -0.668; C -0.777 3.042 -1.779; C 0.472 3.204 -2.411; C -1.787 2.122 -2.338; O 0.311 1.620 -0.435; H -1.765 4.749 -1.109; H -0.321 4.356 -0.161; H -1.812 3.401 0.045; H 1.038 4.103 -2.193; H 0.588 2.786 -3.405; H 0.798 2.336 -1.586; H -2.436 2.727 -2.986; H -1.332 1.335 -2.934; H -2.390 1.672 -1.553; C -3.399 -1.187 -0.395; C -2.636 -0.705 0.833; C -1.938 -1.878 1.510; C -3.584 -0.034 1.815; O -1.719 0.313 0.435; H -2.707 -1.600 -1.128; H -3.927 -0.351 -0.859; H -4.135 -1.947 -0.123; H -2.679 -2.593 1.874; H -1.281 -2.406 0.816; H -1.344 -1.537 2.360; H -3.037 0.309 2.695; H -4.368 -0.723 2.135; H -4.055 0.832 1.346"}}, "rates": {"method": "Transition-state theory for this one path, with no tunnelling or recrossing. It's capped where the step or its reverse would outrun the collisions of hard spheres 5 Å across. It's the forward rate alone, in the high-pressure limit, so a small molecule at a reactor's pressure can be far slower, and a surface far faster. The rates aren't checked against measurements, and an error of 10 kJ/mol changes one 8-fold at 300 °C. The methods share their entropies, whose error can be tenfold too, and isn't in the spread.", "200 °C": {"log10_of_the_rate_per_s": {"ωB97M-V": -10.3, "PBE0-D3(BJ)": -9.2, "r²SCAN-D4": -7.4, "ωB97M(2)": -10.4, "CCSD(T)": -11.0}, "spread_across_methods_in_powers_of_ten": 3.6, "in_ωB97M-V": {"set_by": "the saddle", "ΔH_kJ_per_mol": 219, "log10_of_the_prefactor_of_exp(−ΔH/RT)_per_s": 13.9}}, "300 °C": {"log10_of_the_rate_per_s": {"ωB97M-V": -6.0, "PBE0-D3(BJ)": -5.1, "r²SCAN-D4": -3.6, "ωB97M(2)": -6.1, "CCSD(T)": -6.6}, "spread_across_methods_in_powers_of_ten": 3.0, "in_ωB97M-V": {"set_by": "the saddle", "ΔH_kJ_per_mol": 219, "log10_of_the_prefactor_of_exp(−ΔH/RT)_per_s": 14.0}}, "400 °C": {"log10_of_the_rate_per_s": {"ωB97M-V": -3.0, "PBE0-D3(BJ)": -2.2, "r²SCAN-D4": -1.0, "ωB97M(2)": -3.1, "CCSD(T)": -3.5}, "spread_across_methods_in_powers_of_ten": 2.5, "in_ωB97M-V": {"set_by": "the saddle", "ΔH_kJ_per_mol": 219, "log10_of_the_prefactor_of_exp(−ΔH/RT)_per_s": 14.1}}}, "species": [{"species": "As(OtBu)3", "name": "tris(tert-butoxy)arsine", "formula": "C12H27AsO3", "spin": "singlet", "starts_relaxed": {"by the learned potential": 48, "by DFT, until clearly higher": 2}, "in_PBE0-D3(BJ)": {"bonds_to_the_centre": [{"ligand": "OtBu", "count": 1, "distances_Å": {"As–O": 1.798}, "bond_order": 0.77, "relaxed_force_constant_N_per_m": 299, "ligand's_intrinsic_charge_e": -0.42}, {"ligand": "OtBu", "count": 1, "distances_Å": {"As–O": 1.753}, "bond_order": 0.86, "relaxed_force_constant_N_per_m": 360, "ligand's_intrinsic_charge_e": -0.39}, {"ligand": "OtBu", "count": 1, "distances_Å": {"As–O": 1.775}, "bond_order": 0.81, "relaxed_force_constant_N_per_m": 339, "ligand's_intrinsic_charge_e": -0.4}], "angles_degrees": {"O–As–O": [95, 97, 103]}, "centre's_charge_e": {"intrinsic": 1.21, "Bader": 1.8}, "dipole_moment_D": 1.51, "highest_filled_level_eV": -6.95, "orbital_gap_eV": 6.73, "zero_point_energy_kJ_per_mol": 992.7, "entropy_at_298_K_J_per_mol_K": 623, "strongest_harmonic_infrared_bands_[cm⁻¹,km/mol]": [[955, 248], [964, 291], [1210, 345], [1390, 126], [3137, 195]], "atoms_Å": "As 0.000 0.000 0.000; C -0.167 -2.145 -3.456; C 0.532 -1.687 -2.187; C 0.906 -2.890 -1.329; C 1.769 -0.869 -2.534; O -0.435 -0.880 -1.506; H 0.489 -2.784 -4.050; H -0.455 -1.283 -4.059; H -1.069 -2.706 -3.208; H 1.392 -2.576 -0.402; H 0.013 -3.464 -1.075; H 1.596 -3.546 -1.863; H 2.466 -1.464 -3.126; H 2.293 -0.537 -1.635; H 1.491 0.016 -3.107; C -1.119 3.419 -0.270; C -0.346 2.601 -1.293; C 0.704 3.462 -1.976; C -1.284 2.000 -2.327; O 0.417 1.596 -0.596; H -1.630 4.251 -0.759; H -0.436 3.824 0.478; H -1.858 2.796 0.233; H 0.231 4.291 -2.508; H 1.273 2.869 -2.694; H 1.396 3.870 -1.239; H -1.799 2.805 -2.856; H -0.732 1.406 -3.055; H -2.029 1.359 -1.858; C -3.432 -1.128 -0.249; C -2.600 -0.640 0.928; C -1.880 -1.806 1.592; C -3.474 0.079 1.941; O -1.680 0.353 0.452; H -2.792 -1.592 -0.998; H -3.949 -0.286 -0.714; H -4.180 -1.851 0.083; H -2.608 -2.508 2.002; H -1.265 -2.355 0.874; H -1.244 -1.459 2.409; H -2.873 0.432 2.781; H -4.251 -0.587 2.323; H -3.954 0.940 1.476"}}, {"species": "As(OH)(OtBu)2", "name": "bis(tert-butoxy)(hydroxy)arsine", "formula": "C8H19AsO3", "spin": "singlet", "starts_relaxed": {"by the learned potential": 44, "by DFT, until clearly higher": 2}, "in_PBE0-D3(BJ)": {"bonds_to_the_centre": [{"ligand": "OH", "count": 1, "distances_Å": {"As–O": 1.764}, "bond_order": 0.86, "relaxed_force_constant_N_per_m": 370, "ligand's_intrinsic_charge_e": -0.42}, {"ligand": "OtBu", "count": 1, "distances_Å": {"As–O": 1.771}, "bond_order": 0.82, "relaxed_force_constant_N_per_m": 354, "ligand's_intrinsic_charge_e": -0.4}, {"ligand": "OtBu", "count": 1, "distances_Å": {"As–O": 1.793}, "bond_order": 0.78, "relaxed_force_constant_N_per_m": 314, "ligand's_intrinsic_charge_e": -0.42}], "angles_degrees": {"O–As–O": [93, 95, 100]}, "centre's_charge_e": {"intrinsic": 1.23, "Bader": 1.8}, "dipole_moment_D": 2.22, "highest_filled_level_eV": -7.21, "orbital_gap_eV": 6.98, "zero_point_energy_kJ_per_mol": 697.9, "entropy_at_298_K_J_per_mol_K": 531, "strongest_harmonic_infrared_bands_[cm⁻¹,km/mol]": [[644, 96], [696, 126], [957, 227], [968, 160], [1213, 175]], "atoms_Å": "As 0.000 0.000 0.000; O 0.434 -1.594 0.619; H -0.282 -1.929 1.170; C -3.060 1.368 1.364; C -1.596 1.673 1.641; C -1.092 2.766 0.708; C -1.399 2.088 3.089; O -0.841 0.461 1.489; H -3.674 2.257 1.523; H -3.188 1.023 0.338; H -3.410 0.581 2.034; H -0.030 2.959 0.870; H -1.637 3.693 0.892; H -1.248 2.498 -0.340; H -1.714 1.284 3.754; H -0.347 2.304 3.284; H -1.987 2.979 3.318; C -1.219 0.781 -2.983; C -1.490 -0.562 -2.318; C -0.450 -1.592 -2.738; C -2.885 -1.051 -2.668; O -1.500 -0.407 -0.892; H -0.226 1.155 -2.723; H -1.268 0.691 -4.070; H -1.961 1.516 -2.666; H 0.563 -1.247 -2.518; H -0.610 -2.531 -2.207; H -0.510 -1.780 -3.811; H -2.987 -1.188 -3.746; H -3.086 -2.002 -2.174; H -3.632 -0.327 -2.337"}}, {"species": "Me2C=CH2", "name": "isobutene", "formula": "C4H8", "smiles": "C=C(C)C", "spin": "singlet"}], "run_times": ["search over shapes, conformers and spins, with the learned potential OrbMol-v2, 3 runs (12 to 43 atoms): 18 to 614 s each on 4 vCPUs (AMD EPYC, Intel Xeon).", "PBE0-D3(BJ) relaxations and vibrations, in the DFT code, 2 runs (31 to 43 atoms): 357 to 626 s each on 16 vCPUs (AMD EPYC).", "single points in four functionals, with PBE0's charges and bond orders, in the DFT code, 3 runs (31 to 43 atoms): 167 to 363 s each on 16 vCPUs (AMD EPYC).", "PBE0-D3(BJ) relaxations and vibrations, in the DFT code (12 atoms): 16 s on 4 vCPUs (AMD EPYC).", "single points in four functionals, with PBE0's charges and bond orders, in the DFT code (12 atoms): 53 s on 4 vCPUs (AMD EPYC).", "CCSD(T) in a triple-zeta basis, and MP2 in a quadruple-zeta one, in the DFT code, 3 runs (31 to 43 atoms): 49 to 182 s each on one H200.", "CCSD(T) in a triple-zeta basis, and MP2 in a quadruple-zeta one, in the DFT code (12 atoms): 16 s on 8 vCPUs (AMD EPYC).", "search for the saddle point, with the learned potential OrbMol-v2 (43 atoms): 1,914 s on 4 vCPUs (AMD EPYC).", "PBE0-D3(BJ) saddle search and vibrations, in the DFT code (43 atoms): 463 s on 16 vCPUs (AMD EPYC)."]}